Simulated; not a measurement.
{"series": "Wet etching by H₂SO₅, as an oxidant, with 3 further water molecules: Si–H, with OH or SiH₃ on the centre", "what_changes": "the number of SiH₃ groups on the centre", "about": "These values are gathered from the members' own records, and the series may have further members that aren't given here. A pair of members is compared in the methods that have both. The methods disagree on it if two put it in opposite orders, each by more than any stated margin, and it's otherwise too close to tell if one is within that margin. Signs are counted likewise. A percentage is null where the mean size is within the margin. Agreement between methods doesn't show that they're right.", "quantities": [{"quantity": "the free-energy barrier at 25 °C, in kJ/mol, as the largest rise from the separate reactants, their complex or an intermediate", "methods_and_checks": ["Each cluster is a free molecule, whose name gives the bond that breaks after a dash, or as atoms 1 and 2 of its SMILES, and one step's rate isn't a film's etch rate. The functionals' values are def2-TZVPD single points by PySCF 2.15.1, in SMD water unless another continuum is named, on B3LYP-D4's structures, which a learned potential proposed, and with B3LYP-D4's vibrations. Any CCSD(T) is Psi4 1.11's DLPNO, with MP2's correction to the basis limit and ωB97M-V's solvation. The separate reactants are the cluster alone, and the etchant with its waters, each at 1 mol/L but for water, which is pure. Every method's barrier is along the path whose top is the lowest found by ωB97M-V, though it may start from a minimum beside that path, and every method's highest free energy is on that same path, which needn't be the lowest by the other methods. These calculations missed their check against measurements. ωB97M-V's barriers are 13 kJ/mol (17%) off on average for molecules in water, and order 49 of 53 clearly different pairs rightly, but its differences are about as far off as the measured ones are large. Against films' etch rates it's 27 kJ/mol (30%) off for Si, Ge and their compounds, and 44 (54%) too low for metals' oxides. It orders only 24 of 35 clear pairs of films rightly, and wrongly makes nitride faster than silica in dilute HF, and Ge slower than Si in H₂O₂.", "In our oxidations by peroxides, ωB97M-V is on average 14 kJ/mol (about 12% of the barrier) above CCSD(T) at 100 highest saddles whose O–O is over 1.7 Å, by up to 49, but on average level with it at 292 shorter ones. So a barrier with a long O–O is probably too high, and its choice between two mechanisms with unlike O–O lengths is unreliable.", "The products' complex is the lowest oxidised form that was found, which may lie further steps beyond the last saddle.", "The etchant's parts start together, and the cost of bringing them together from a dilute bath is left out."], "members": [{"member": "Si(OH)₃–H", "note": "Oxidation in several steps. Its zero leaves out the coming together of HSO₅⁻ and H₃O⁺ from a dilute bath, whose free energy is +20 kJ/mol by ωB97M-V at 1 mol/L, from three waters round each.", "ωB97M-V": 100.1, "PBE0-D3(BJ)": 77.4, "r²SCAN-D4": 47.7, "LC-ωPBE-D3(BJ)": 111.7, "ωB97M-V in C-PCM": 100.6}, {"member": "Si(SiH₃)(OH)₂–H", "note": "Oxidation in several steps. Its zero leaves out the coming together of HSO₅⁻ and H₃O⁺ from a dilute bath, whose free energy is +20 kJ/mol by ωB97M-V at 1 mol/L, from three waters round each.", "ωB97M-V": 96.8, "PBE0-D3(BJ)": 74.3, "LC-ωPBE-D3(BJ)": 107.8, "ωB97M-V in C-PCM": 97.6}, {"member": "Si(SiH₃)₂(OH)–H", "note": "Oxidation in several steps. Its zero leaves out the coming together of HSO₅⁻ and H₃O⁺ from a dilute bath, whose free energy is +20 kJ/mol by ωB97M-V at 1 mol/L, from three waters round each.", "ωB97M-V": 119.4, "LC-ωPBE-D3(BJ)": 132.4, "ωB97M-V in C-PCM": 119.5}, {"member": "Si(SiH₃)₃–H", "note": "Oxidation in one step. Its zero leaves out the coming together of HSO₅⁻ and H₃O⁺ from a dilute bath, whose free energy is +20 kJ/mol by ωB97M-V at 1 mol/L, from three waters round each. Its record lists a doubt.", "ωB97M-V": 139.4, "PBE0-D3(BJ)": 108.4, "r²SCAN-D4": 75.8, "LC-ωPBE-D3(BJ)": 157.3, "ωB97M-V in C-PCM": 148.9}]}, {"quantity": "the path's highest free energy above the separate reactants at 25 °C, in kJ/mol", "methods_and_checks": ["Each cluster is a free molecule, whose name gives the bond that breaks after a dash, or as atoms 1 and 2 of its SMILES, and one step's rate isn't a film's etch rate. The functionals' values are def2-TZVPD single points by PySCF 2.15.1, in SMD water unless another continuum is named, on B3LYP-D4's structures, which a learned potential proposed, and with B3LYP-D4's vibrations. Any CCSD(T) is Psi4 1.11's DLPNO, with MP2's correction to the basis limit and ωB97M-V's solvation. The separate reactants are the cluster alone, and the etchant with its waters, each at 1 mol/L but for water, which is pure. Every method's barrier is along the path whose top is the lowest found by ωB97M-V, though it may start from a minimum beside that path, and every method's highest free energy is on that same path, which needn't be the lowest by the other methods. These calculations missed their check against measurements. ωB97M-V's barriers are 13 kJ/mol (17%) off on average for molecules in water, and order 49 of 53 clearly different pairs rightly, but its differences are about as far off as the measured ones are large. Against films' etch rates it's 27 kJ/mol (30%) off for Si, Ge and their compounds, and 44 (54%) too low for metals' oxides. It orders only 24 of 35 clear pairs of films rightly, and wrongly makes nitride faster than silica in dilute HF, and Ge slower than Si in H₂O₂.", "In our oxidations by peroxides, ωB97M-V is on average 14 kJ/mol (about 12% of the barrier) above CCSD(T) at 100 highest saddles whose O–O is over 1.7 Å, by up to 49, but on average level with it at 292 shorter ones. So a barrier with a long O–O is probably too high, and its choice between two mechanisms with unlike O–O lengths is unreliable.", "The products' complex is the lowest oxidised form that was found, which may lie further steps beyond the last saddle.", "The etchant's parts start together, and the cost of bringing them together from a dilute bath is left out."], "members": [{"member": "Si(OH)₃–H", "ωB97M-V": 100.1, "PBE0-D3(BJ)": 77.4, "r²SCAN-D4": 47.7, "LC-ωPBE-D3(BJ)": 111.7, "ωB97M-V in C-PCM": 100.6}, {"member": "Si(SiH₃)(OH)₂–H", "ωB97M-V": 96.8, "PBE0-D3(BJ)": 74.3, "LC-ωPBE-D3(BJ)": 107.8, "ωB97M-V in C-PCM": 97.6}, {"member": "Si(SiH₃)₂(OH)–H", "ωB97M-V": 119.4, "LC-ωPBE-D3(BJ)": 132.4, "ωB97M-V in C-PCM": 119.5}, {"member": "Si(SiH₃)₃–H", "ωB97M-V": 139.4, "PBE0-D3(BJ)": 108.4, "r²SCAN-D4": 75.8, "LC-ωPBE-D3(BJ)": 157.3, "ωB97M-V in C-PCM": 148.9}]}, {"quantity": "the free energy of the whole reaction with the neutral reagent, between separate molecules with no explicit water at 25 °C, in kJ/mol", "methods_and_checks": ["Each cluster is a free molecule, whose name gives the bond that breaks after a dash, or as atoms 1 and 2 of its SMILES, and one step's rate isn't a film's etch rate. The functionals' values are def2-TZVPD single points by PySCF 2.15.1, in SMD water unless another continuum is named, on B3LYP-D4's structures, which a learned potential proposed, and with B3LYP-D4's vibrations. Any CCSD(T) is Psi4 1.11's DLPNO, with MP2's correction to the basis limit and ωB97M-V's solvation. The separate reactants are the cluster alone, and the etchant with its waters, each at 1 mol/L but for water, which is pure.", "Against eight measured equilibria, ωB97M-V's net reactions are 28 kJ/mol (109%) too favourable for the four in which HF replaces a borate's OH, and 6 (47%) off on average for the rest."], "members": [{"member": "Si(OH)₃–H", "ωB97M-V": -468.1, "PBE0-D3(BJ)": -462.2, "r²SCAN-D4": -459.3, "LC-ωPBE-D3(BJ)": -472.4, "CCSD(T)": -477.8, "ωB97M-V in C-PCM": -464.5}, {"member": "Si(SiH₃)(OH)₂–H", "ωB97M-V": -470.8, "PBE0-D3(BJ)": -464.7, "r²SCAN-D4": -462.1, "LC-ωPBE-D3(BJ)": -474.5, "CCSD(T)": -479.7, "ωB97M-V in C-PCM": -467.3}, {"member": "Si(SiH₃)₂(OH)–H", "ωB97M-V": -453.2, "PBE0-D3(BJ)": -445.1, "r²SCAN-D4": -440.5, "LC-ωPBE-D3(BJ)": -456.9, "CCSD(T)": -461.5, "ωB97M-V in C-PCM": -449.9}, {"member": "Si(SiH₃)₃–H", "ωB97M-V": -414.0, "PBE0-D3(BJ)": -407.8, "r²SCAN-D4": -402.3, "LC-ωPBE-D3(BJ)": -418.0, "CCSD(T)": -421.6, "ωB97M-V in C-PCM": -410.4}], "agreement": {"margin": 4.0, "all methods": {"on_each_member's_sign": {"agree": 4, "disagree": 0}, "on_each_pair's_order": {"agree": 5, "disagree": 0, "too_close_to_tell": 1}}, "PBE0-D3(BJ) against ωB97M-V": {"on_each_member's_sign": {"agree": 4, "disagree": 0}, "on_each_pair's_order": {"agree": 5, "disagree": 0, "too_close_to_tell": 1}, "mean_difference": 6.58, "mean_absolute_difference_as_percent_of_the_mean_size": 1.5, "mean_absolute_difference_in_changes_between_members_as_percent_of_their_mean_size": 3.6}, "r²SCAN-D4 against ωB97M-V": {"on_each_member's_sign": {"agree": 4, "disagree": 0}, "on_each_pair's_order": {"agree": 5, "disagree": 0, "too_close_to_tell": 1}, "mean_difference": 10.5, "mean_absolute_difference_as_percent_of_the_mean_size": 2.3, "mean_absolute_difference_in_changes_between_members_as_percent_of_their_mean_size": 8.0}, "LC-ωPBE-D3(BJ) against ωB97M-V": {"on_each_member's_sign": {"agree": 4, "disagree": 0}, "on_each_pair's_order": {"agree": 5, "disagree": 0, "too_close_to_tell": 1}, "mean_difference": -3.92, "mean_absolute_difference_as_percent_of_the_mean_size": 0.9, "mean_absolute_difference_in_changes_between_members_as_percent_of_their_mean_size": 1.1}, "CCSD(T) against ωB97M-V": {"on_each_member's_sign": {"agree": 4, "disagree": 0}, "on_each_pair's_order": {"agree": 5, "disagree": 0, "too_close_to_tell": 1}, "mean_difference": -8.62, "mean_absolute_difference_as_percent_of_the_mean_size": 1.9, "mean_absolute_difference_in_changes_between_members_as_percent_of_their_mean_size": 3.7}, "ωB97M-V in C-PCM against ωB97M-V": {"on_each_member's_sign": {"agree": 4, "disagree": 0}, "on_each_pair's_order": {"agree": 5, "disagree": 0, "too_close_to_tell": 1}, "mean_difference": 3.5, "mean_absolute_difference_as_percent_of_the_mean_size": 0.8, "mean_absolute_difference_in_changes_between_members_as_percent_of_their_mean_size": 0.5}}}]}